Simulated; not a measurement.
{"formula": "C8H4Cu3IN8", "space_group": "C2/m", "property": "spin–orbit splittings at the band edges", "method": {"name": "r²SCAN with spin–orbit coupling", "program": "dft", "known_error": "In our tests on 11 semiconductors with no atom heavier than tellurium, r²SCAN's split-off energies were typically 5% under the measured ones (in Carrier and Wei, arXiv:cond-mat/0403409), while its gaps are usually too narrow, and its spin splittings have had only one test against measurement (Sakano et al., arXiv:1205.3005)."}, "notes": ["The bands, and so the gap, were made self-consistent with spin–orbit coupling, with no atom moved.", "The crystal has an inversion, which with time reversal keeps every level twofold, so no band's spins are split.", "Coordinates of k are in the reciprocal axes of the conventional cell.", "The remaining notes are on the crystal's structure and ground state.", "r²SCAN binds monovalent Cu in halides too weakly against divalent Cu and the metal, by 0.3 to 0.5 eV for each Cu atom in our tests against measurement. So it makes the real CuCl, CuBr and CuI unstable, and halides with less Cu too stable.", "r²SCAN+rVV10 puts Cu's and Ag's filled d levels too high, so such a compound's gap is typically 0.6 to 1.1 eV too narrow, and can close."], "structure": {"cell": {"a": 13.425, "b": 12.619, "c": 7.845, "beta": 124.62}, "sites": [["Cu", "4g", 0, 0.1355, 0], ["Cu", "4h", 0, 0.1899, 0.5], ["Cu", "4i", 0.206, 0, 0.8038], ["C", "4i", 0.2736, 0, 0.2866], ["C", "4i", 0.4579, 0, 0.7073], ["C", "8j", 0.088, 0.4046, 0.397], ["C", "8j", 0.1808, 0.4043, 0.6084], ["C", "8j", 0.2306, 0.3051, 0.7196], ["N", "8j", 0.1467, 0.3137, 0.0657], ["N", "8j", 0.1535, 0.2126, 0.1229], ["N", "8j", 0.1665, 0.2163, 0.6802], ["N", "8j", 0.2461, 0.144, 0.8162], ["H", "4i", 0.2029, 0, 0.1221], ["H", "4i", 0.4713, 0, 0.1283], ["H", "8j", 0.0529, 0.3307, 0.3121], ["I", "4i", 0.0222, 0, 0.2843]], "relaxed_in": "r²SCAN+rVV10", "starting_structure": "a measured one from the Crystallography Open Database"}, "values": {"r²SCAN_gap_without_the_coupling_eV": 1.96, "r²SCAN_gap_with_the_coupling_eV": 1.91, "valence_top_at": "zone-boundary point k = (0.5, 0.5, 0)", "conduction_bottom_at": "zone-boundary point k = (0, 0, 0.5)", "valence_spin_splitting_meV": 0, "valence_spin_splitting_coefficient_α_eV_Å": 0, "conduction_spin_splitting_meV": 0, "conduction_spin_splitting_coefficient_α_eV_Å": 0}, "ground_state": {"method": "r²SCAN+rVV10", "program": "dft", "energy_above_hull_meV_per_atom": 272, "magnetic_order": "none"}, "notes_on_the_results": {"notes": ["Without the coupling, neither edge is a threefold level that lies clear of the other bands, so no split-off energy is given."]}, "run_times": {"this_property": ["r²SCAN single point (48 atoms, 18 k-points): 22 s on 4 vCPUs (AMD EPYC).", "r²SCAN single point (48 atoms, 75 k-points): 16 s on 16 vCPUs (AMD EPYC).", "r²SCAN single point with band energies, 3 runs (48 atoms, 18 k-points): from 13 s (bands at 15 k-points) to 21 s (bands at 61 k-points) on 16 vCPUs (AMD EPYC), summing to 50 s.", "r²SCAN+SOC single point with band energies (48 atoms, 18 k-points, with a search for the band edges over many further k-points): 30 s on 16 vCPUs (AMD EPYC).", "Together these used 27 vCPU-minutes."]}}